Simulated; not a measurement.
{"formula": "LiGe", "space_group": "I4_1/a", "property": "optical response and colour of a metal", "method": {"name": "r²SCAN", "program": "dft", "known_error": "In our tests on 21 metals, its reflectance near 633 nm missed the measured one by 4 percentage points in the median, but by 19 to 28 in copper, TiN and AuAl₂, and in an earlier test by 38 in VN."}, "notes": ["The spectrum is that of independent particles, without local fields or spin–orbit coupling. The free electrons' damping isn't calculated, but taken as 0.1 eV. The transitions between bands are smeared by 0.1 eV, and their lifetimes, which would smooth peaks and dips, are left out.", "A reflectance is a flat surface's at normal incidence, and the colour is that of its mirror reflection in daylight. They and ε are means over polarisations. The film is free-standing and has that mean ε, and the sunlight is AM1.5G. The sphere is far smaller than the wavelength, and a value for a range is a mean over photon energy. The dip is the lowest clear local minimum from 390 to 750 nm, and its place is only rough."], "caution": "Some of these results are doubtful; see the notes after them.", "structure": {"origin_choice": 2, "cell": {"a": 9.741, "c": 5.757}, "sites": [["Li", "16f", 0.0796, 0.115, 0.428], ["Ge", "16f", 0.1072, 0.0516, 0.891]], "relaxed_in": "r²SCAN", "starting_structure": "a measured one from the Crystallography Open Database"}, "values": {"unscreened_plasma_energy_of_free_electrons_eV": null, "polarisation_of_plasmon_and_onset": "none, as they are those of the mean ε", "lowest_plasmon_eV": null, "interband_onset_eV": null, "reflectance_percent": {"450 nm": 49, "550 nm": 51, "633 nm": 51, "650 nm": 50}, "permittivity_at_633_nm": {"ε1": 12, "ε2": 23}, "dip_in_reflectance": {"wavelength_nm": 420, "reflectance_percent": 48}, "interband_ε2": {"0.5 eV": 2.3, "0.75 eV": 8.7, "1 eV": 14, "1.25 eV": 28, "1.5 eV": 24, "2 eV": 24, "3 eV": 17, "5 eV": 8.8}, "colour_CIELAB": {"L*": 77, "a*": -1, "b*": 2, "C*": 2}, "sunlight_absorbed_by_an_opaque_piece_percent": 49, "daylight_through_a_10_nm_film_percent": 20, "width_of_hyperbolic_range_eV": 0.0, "absorption_of_a_small_sphere_in_water_um2_per_um3": {"400 to 700 nm": 11, "700 to 1350 nm": 3.1}, "mean_interband_ε2_from_800_to_2500_nm": 16}, "ground_state": {"method": "r²SCAN", "program": "dft", "energy_above_hull_meV_per_atom": 0, "magnetic_order": "none"}, "notes_on_the_results": {"notes": ["In this method it is a semimetal, whose few free carriers depend on how the Fermi level is smeared. Their plasma energy comes out about 1.2 eV (1.2 across c and 1.1 along c), which is too rough to count as a value, and the plasmon gets none either.", "Up to 8 eV, the mean ε₂ of the transitions between bands has a local peak of 28 at 1.3 eV. It is already over 1 at 0.3 eV, the lowest energy that is looked at, so no onset is given.", "At 633 nm, depending on the polarisation, it reflects 53% across c and 47% along c, a contrast of 6 points.", "The absorption of a small sphere of it in water has no strong, clear peak between 0.5 and 5 eV, but rises to 56 μm² per μm³ by 5 eV. The sphere's plasmon needs ε₁ near −3.5 and a small ε₂.", "From 3.60 eV to 3.70 eV, ε₁ is negative for one polarisation and positive for another. But to count as hyperbolic it has to be larger in size than ε₂ in both, and no such range is 0.05 eV wide. Within that stretch it comes nearest at 3.68 eV, where ε is 0.64 + 19i across c and −0.72 + 18i along c."]}, "run_times": {"this_property": ["r²SCAN single point with independent-particle optics (16 atoms, 256 k-points, 81 empty bands): 6.2 min on 16 vCPUs (AMD EPYC)."]}}